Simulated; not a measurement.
{"property": "charge levels of a point defect", "host": "rock-salt MgO", "formula": "MgO", "space_group": "Fm-3m", "defect": "Ti on a site of Mg", "symbol": "Ti_Mg", "method": "The defects' values and the gaps are calculated by DFT, and not measured. The main ones are the hybrid HSE06's, with PBE0's and r²SCAN's beside them where those were obtained. The program is the DFT code, a plane-wave PAW code, at 420 eV, with one mean-value k-point in each supercell. In every functional the cell is held at r²SCAN's lattice, and the host's sites and the distances between them are r²SCAN's. At each charge r²SCAN relaxed many starts in the small cell (sites, bonds made or broken, spins and random moves), and the best of those in the main cell. HSE06 then relaxed the best few at the charges that might be stable, with further starts where a carrier might settle on one atom. PBE0, whose gap is wider, relaxed HSE06's lowest states again. Charged cells have Kumagai and Oba's correction (Phys. Rev. B 89, 195205), by our own code, with the static permittivity. Band edges are the perfect crystal's in the same functional, a hybrid's from a coarse mesh plus r²SCAN's change to a fine one, and they aren't shifted to the measured gap. As a check of the size, r²SCAN's lowest structures were relaxed again in the large cell. There is no spin–orbit coupling, dispersion term or vibrational energy. Each run's spin is collinear and fixed. Open shells with no net spin were tried only on dangling bonds in a covalent crystal, or where some moments had turned over by themselves. Holes on separate anions were mostly tried only with parallel spins, so their net spin is undecided.", "known_error": "Against 60 measured levels of pairs, most of them in Si and none a deep one in an oxide, this method's HSE06 missed by 0.09 eV on average and by at most 0.42, so close levels or spins may be in the wrong order, and 14 of the 60 came out metastable or at or beyond a band's edge. Against 18 measured binding energies HSE06 missed by 0.21 eV on average and by at most 0.74, nearly always binding too strongly. Other functionals' values weren't checked against measurements. Levels in wide-gap oxides and nitrides are probably less sure, since they move with the share of exact exchange. The large cell moved about 95% of r²SCAN's levels and bindings by 0.09 eV or less, though it tends to move a layered host's further. Searching 61 defects again, with three times the random moves, found a lower state in HSE06 for 5 of them, by 0.2 to 0.5 eV, and at 7 of 183 stable charges.", "definitions": "Each charge has the lowest sites, shape and spin that were found for it, so a level may join states on unlike sites. Levels are thermodynamic. Stable charges, structures and unlabelled values are HSE06's. A level at or just beyond an edge is of a localised state, and may lie inside the real gap, above all where HSE06's is too narrow. Another functional's values are for the same charges, from its own valence band, and may lie outside its own gap. They're left out where no such state was obtained in it, or its lowest isn't counted. A state isn't counted if a carrier has over 30% of its weight spread on the far half of the atoms, so shallow, hydrogen-like levels are missing, and such a donor or acceptor shows as charged across the gap. Nor is one in which the host breaks down at an extreme charge, by joining its anions with more holes than the parts bring or by further atoms leaving their sites, though most that have a milder charge's shape do count, as do most pairs with v_O at +2. Such states weren't searched in full. A state's energy is its cell's less the perfect cell's, with its electrons exchanged at the valence band's top and no reservoir for its atoms. Its nearest atoms are in Å from its middle. An atom's moment is the spin in its share of the cell, which can be a neighbour's dangling bond's. A small v is a vacancy.", "notes_with_values_in_HSE06_unless_they_name_another_method": [], "band_gap_eV": {"HSE06": 6.54, "PBE0": 7.28, "r2SCAN": 5.68}, "stable_charges_in_HSE06": [2, 1, 0], "charge_transition_levels": [{"transition": "(+2/+1)", "above_valence_band_eV": {"HSE06": 3.08, "PBE0": 3.45, "r2SCAN": 2.6, "r2SCAN_in_the_large_cell": 2.61}, "below_conduction_band_in_HSE06_eV": 3.46}, {"transition": "(+1/0)", "above_valence_band_eV": {"HSE06": 4.95, "PBE0": 5.34, "r2SCAN": 4.23, "r2SCAN_in_the_large_cell": 4.23}, "below_conduction_band_in_HSE06_eV": 1.59}], "states": [{"method": "HSE06", "charge": 2, "stable_for_fermi_levels_eV": [0.0, 3.08], "net_spin_μB": 0, "structure": "One Ti lies on a 6-fold site of Mg, with 6 O at 1.97 to 1.98 Å.", "energy_eV": {"HSE06": -581.658}, "of_which_Kumagai_Oba_correction_eV": 0.858, "nearest_atoms": ["Ti 0.00 0.00 0.00", "O 0.00 0.00 -1.97", "O 1.97 0.00 0.00", "O 0.00 1.97 0.00", "O -1.98 0.00 0.00", "O 0.00 -1.98 0.00", "O 0.00 0.00 1.98"]}, {"method": "HSE06", "charge": 1, "stable_for_fermi_levels_eV": [3.08, 4.95], "net_spin_μB": 1, "structure": "One Ti lies on a 6-fold site of Mg, with 6 O at 2.01 to 2.09 Å. Its largest moments, in μB, are 0.88 on Ti.", "energy_eV": {"HSE06": -578.58}, "of_which_Kumagai_Oba_correction_eV": 0.252, "nearest_atoms": ["Ti 0.00 0.00 0.00", "O 0.00 2.01 0.00", "O 0.00 -2.01 0.00", "O 0.00 0.00 -2.09", "O 2.09 0.00 0.00", "O -2.09 0.00 0.00", "O 0.00 0.00 2.09"]}, {"method": "HSE06", "charge": 0, "stable_for_fermi_levels_eV": [4.95, 6.54], "net_spin_μB": 2, "structure": "One Ti lies on a 6-fold site of Mg, with 6 O at 2.14 to 2.20 Å. Its largest moments, in μB, are 1.66 on Ti.", "energy_eV": {"HSE06": -573.626}, "of_which_Kumagai_Oba_correction_eV": 0, "nearest_atoms": ["Ti 0.00 0.00 0.00", "O 0.00 -2.14 0.01", "O 2.14 0.00 0.00", "O -2.14 0.00 0.00", "O 0.00 2.14 0.00", "O 0.00 0.00 2.19", "O 0.00 0.00 -2.20"]}], "search": {"charges_tried": [-2, -1, 0, 1, 2, 3], "r2SCAN_relaxations_in_the_small_cell": 210, "r2SCAN_relaxations_in_the_main_cell": 7, "HSE06_relaxations": 3}, "host_crystal": {"lattice": "relaxed in r²SCAN", "primitive_cell_Å": ["2.1022 -2.1022 0.0000", "-2.1022 0.0000 -2.1022", "2.1022 2.1022 0.0000"], "atoms_Å": ["Mg 0.0000 0.0000 0.0000", "O 2.1022 0.0000 0.0000"], "static_permittivity_in_r2SCAN_xx_yy_zz": [9.8, 9.8, 9.8], "supercells": {"small": {"atoms": 78, "nearest_image_Å": 9.9}, "main": {"atoms": 160, "nearest_image_Å": 12.6, "matrix": [[1, 4, 5], [-1, -2, 3], [3, -2, -1]], "k_point": [0.23, -0.23, -0.25]}, "large": {"atoms": 350, "nearest_image_Å": 16}}}, "run_times": ["search of many r²SCAN relaxations, four at a time, in the small cell, 6 runs (78 atoms): 379 to 1,629 s each on 16 vCPUs (AMD EPYC).", "r²SCAN relaxation, in the main cell, 8 runs: 43 to 169 s each on 8 vCPUs (AMD EPYC).", "HSE06 band edges, in the primitive cell (2 atoms): 10 s on 32 vCPUs (AMD EPYC).", "r²SCAN band edges, in the primitive cell, 2 runs (2 atoms): 6 to 21 s each on 32 vCPUs (AMD EPYC).", "HSE06 relaxation, in the main cell, 4 runs: 5 to 24 s each on one H100.", "r²SCAN relaxation, in the large cell, 4 runs: 6 to 11 s each on one H100.", "PBE0 relaxation, in the main cell, 4 runs: 5 to 18 s each on one H100.", "PBE0 band edges, in the primitive cell (2 atoms): 7 s on 32 vCPUs (AMD EPYC)."]}